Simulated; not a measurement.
{"formula": "Cr2O3", "space_group": "R-3c", "property": "the electronic and static permittivities, Born charges and optical vibrations at Γ", "method": {"name": "the dielectric response, starting from the crystal as relaxed in r²SCAN+D3", "program": "our DFT code", "run_in": "r²SCAN+D3, with HSE06's ε∞", "as_run": ["Our DFT code calculated the vibrations at Γ and the Born charges in r²SCAN+D3, from the forces and the Berry phases with atoms moved, for the relaxed crystal, in its magnetic order. Perturbation theory here doesn't take that functional with spin, so the electronic permittivity is HSE06's, on the same structure. In our tests HSE06's electronic permittivity was 5% below the measured one in MnO, and 7 to 25% below PBEsol+U's in four oxides."], "by_quantity": ["birefringence: HSE06, on the structure from r²SCAN+D3, of the electrons alone, at long wavelengths; in size", "electronic permittivity: HSE06, on the structure from r²SCAN+D3", "refractive index: HSE06, on the structure from r²SCAN+D3, of the electrons alone, at long wavelengths"], "in_general": "Perturbation theory gives the electronic permittivity and, except in most magnets, the Born charges. Where it can't take the ground state's functional, another stands in. Harmonic vibrations give the ions' part. Against measurements, r²SCAN's electronic permittivity was typically 5% off (HSE06's 2%), at worst 31% high or 66% low, and the top frequency 3%. Across 120 crystals, r²SCAN's static permittivity was typically 4% off below 20, and 21% above. Our DFT code gives the electrons' response and force constants. A repeat uses VASP. Our own scripts take slopes where runs give only forces or Berry phases, impose symmetry and sum rules, find the modes, and apply Gonze and Lee's formulas."}, "notes": ["Our DFT code calculated the vibrations at Γ and the Born charges in r²SCAN+D3, from the forces and the Berry phases with atoms moved, for the relaxed crystal, in its magnetic order. Perturbation theory here doesn't take that functional with spin, so the electronic permittivity is HSE06's, on the same structure. In our tests HSE06's electronic permittivity was 5% below the measured one in MnO, and 7 to 25% below PBEsol+U's in four oxides."], "structure": {"cell": {"a": 4.931, "c": 13.612}, "sites": [["Cr", "12c", 0, 0, 0.1532], ["O", "18e", 0.3078, 0, 0.25]], "relaxed_in": "r²SCAN+D3", "starting_structure": "a measured one from the Crystallography Open Database"}, "values": {"electronic_permittivity": "5.27 (in HSE06, on the structure from r²SCAN+D3)", "static_permittivity": 10.2, "refractive_index": "2.296 (in HSE06, on the structure from r²SCAN+D3)", "birefringence": "0.045 (in HSE06, on the structure from r²SCAN+D3)", "lowest_optical_vibration_at_Γ_in_cm⁻¹": "261 (in r²SCAN+D3)", "highest_vibration_at_Γ_without_the_longitudinal_shift_in_cm⁻¹": "679 (in r²SCAN+D3)", "highest_vibration_at_Γ_with_the_longitudinal_shift_in_cm⁻¹": 754}, "notes_on_the_results": {"notes": ["Electronic permittivity ε∞, with the ions held: 5.20 in the plane of a and b and 5.41 along c, with a mean of 5.27. Well below the gap and above the vibrations, the mean gives a refractive index of 2.296, and the birefringence is 0.045, with the higher index for a field along c.", "Born charges in e, as means over directions: Cr +3.17, O −2.12 (principal values −2.89, −2.41 and −1.05).", "Static permittivity, with the ions free and the cell held: 9.60 in the plane of a and b and 11.4 along c, with a mean of 10.2. Of the 4.92 that the ions add to the mean, 2.35 comes from the vibration at 532 cm⁻¹ (kinetic energy 79% O and 21% Cr), 1.47 from that at 536 cm⁻¹ (84% O and 16% Cr) and 0.53 from that at 623 cm⁻¹ (91% O). The lowest vibration that adds 0.1 or more is at 406 cm⁻¹ (85% O and 15% Cr), and adds 0.52. The polar vibrations' mean frequency, weighted by what each adds and taken over inverse squares, is 521 cm⁻¹.", "Optical vibrations at Γ, without the longitudinal shift, run from 261 to 679 cm⁻¹, and number 27. The lowest one's kinetic energy is 96% Cr, and the highest one's 100% O. With the field that a long polar wave brings, the highest frequency in any direction is 754 cm⁻¹, and that vibration's kinetic energy is 72% O and 28% Cr.", "For comparison, the crystal was relaxed again and calculated wholly in PBEsol, with a U of 2.8 eV on Cr, without dispersion forces. Its volume there is 1.0% larger. That gives a mean electronic permittivity of 6.67 and a static one of 11.2, with the lowest vibration at 257 cm⁻¹."]}, "run_times": {"this_calculation": ["Our DFT code, r²SCAN+D3 finite-difference Γ-point phonons with their ground state (10 atoms, 196 k-points, spin-polarised): 4.2 min on 16 vCPUs (Intel Xeon).", "Our DFT code, r²SCAN+D3 single point with Berry-phase polarisation (10 atoms, 6×6×6 k-mesh, spin-polarised): 22 s on 4 vCPUs (AMD EPYC).", "Our DFT code, r²SCAN+D3 single point with Berry-phase polarisation, 5 runs (10 atoms, 6×6×6 k-mesh, spin-polarised): 22 to 48 s each on 16 vCPUs (AMD EPYC), summing to 2.6 min.", "Our DFT code, HSE06 single point (10 atoms, 4×4×4 k-mesh, spin-polarised): 34 s on 16 vCPUs (Intel Xeon).", "Our DFT code, HSE06 DFPT permittivity and Born charges with their ground state (10 atoms, 4×4×4 k-mesh, spin-polarised): 3.4 min on 16 vCPUs (Intel Xeon).", "Our DFT code, PBEsol+U single point, 2 runs (10 atoms, spin-polarised): 11 s (100 k-points) and 22 s (432 k-points) on 4 vCPUs (Intel Xeon).", "Our DFT code, PBEsol+U relaxation (10 atoms, 100 k-points, spin-polarised, 5 steps): 23 s on 4 vCPUs (Intel Xeon).", "Our DFT code, PBEsol+U single point with band energies, 3 runs (10 atoms, 432 k-points, spin-polarised): from 32 s (bands at 31 k-points) to 34 s (bands at 41 k-points) on 4 vCPUs (Intel Xeon), summing to 99 s.", "Our DFT code, PBEsol+U DFPT Γ-point phonons, permittivity and Born charges with their ground state (10 atoms, 196 k-points, spin-polarised): 7.5 min on 16 vCPUs (Intel Xeon).", "Together these used 5.0 vCPU-hours."]}}